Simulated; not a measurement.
{"formula": "Y4RuRh2", "space_group": "I4/mmm", "property": "plasma frequency and Fermi velocity", "method": {"name": "r²SCAN", "program": "The DFT code and BoltzTraP2 26.3.1", "known_error": "In our tests on 28 metals, its plasma frequencies missed the measured ones by 13% in the median and were mostly too high, most of all in the magnets Fe and FeSn, at 1.7 and 2.6 times the measured."}, "notes": ["BoltzTraP2 interpolated the bands from 126 irreducible k-points. The sums over the Fermi surface are at 300 K, without spin–orbit coupling. The plasma frequency is Drude's, unscreened. All electrons are taken to have one mean free path λ, which isn't calculated. Correlations that make electrons heavier are left out."], "values": {"plasma_frequency_eV": 4.28, "rms_fermi_velocity_1e5_m_per_s": 5.45, "resistivity_times_mean_free_path_1e-16_ohm_m2": 15.6, "lowest_plasma_frequency_eV": 4.08, "highest_plasma_frequency_eV": 4.38, "resistivity_times_mean_free_path_along_best_axis_1e-16_ohm_m2": 15.5, "resistivity_times_mean_free_path_along_worst_axis_1e-16_ohm_m2": 15.8}, "structure": {"cell": {"a": 6.786, "c": 6.85}, "sites": [["Y", "8f", 0.25, 0.25, 0.25], ["Ru", "2a", 0, 0, 0], ["Rh", "4c", 0, 0.5, 0]], "relaxed_in": "r²SCAN", "starting_structure": "a calculated one from the Alexandria database"}, "ground_state": {"method": "r²SCAN", "program": "dft", "energy_above_hull_meV_per_atom": 70, "magnetic_order": "none"}, "notes_on_the_results": {"notes": ["The plasma frequency is 4.38 eV in the ab plane and 4.08 along c, with a root mean square of 4.28. On their own k-mesh, these sums have 0.53 states per eV and atom at the Fermi level.", "The resistivity times λ is 15.5 × 10⁻¹⁶ Ω m² in the ab plane and 15.8 along c, with a harmonic mean of 15.6."]}, "run_times": {"this_property": ["r²SCAN single point with band energies, 2 runs (7 atoms, 256 k-points): 13 s (bands at 59 k-points) and 17 s (bands at 126 k-points) on 4 vCPUs (Intel Xeon).", "r²SCAN single point with band energies (7 atoms, 256 k-points, bands at 320 k-points): 12 s on 16 vCPUs (AMD EPYC).", "BoltzTraP2, band interpolation and Boltzmann transport, 2 runs (7 atoms, 7 bands): 8 s (59 irreducible k-points) and 9 s (126 irreducible k-points) on 4 vCPUs (AMD EPYC).", "Together these used 6.3 vCPU-minutes."]}}